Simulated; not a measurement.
{"material": "Cd(0001) on BeAl₂O₄(100) (olivine structure)", "family": "metal films on oxides and halides", "design": {"metal": "Cd(0001)", "substrate": "BeAl2O4(100)"}, "interface": "Cd(0001) on BeAl₂O₄(100) (olivine structure)", "metal_structure": "hcp", "model": "A clean film on a clean face, at 0 K. It is strained to a common cell with at least six of its atoms to a layer, and never to a smaller one or a multiple of that, even where the two lattices match, so it usually meets the face at many different sites. The work of adhesion is the work to part them, or twice the metal's surface energy if that is less. The contact angle follows from it by the Young–Dupré equation.", "method": "r²SCAN+rVV10 with PAW at 450 eV, in the DFT code. The learned potential PET-MAD searched for the face's reconstruction and the film's placing, and DFT relaxed the lowest that it found, with the ceramic's lower half held and the film's outer layers rigid. There is no dipole correction. Each material's crystal and surface energy, and an insulator's band edges, were calculated once beforehand, and aren't among this design's timed runs.", "check_against_measurements": {"summary": "The work of adhesion was compared with published wetting, mostly read at second hand (Harding 1970, Ogino 1973, Li 1992, Gladkikh 2015, and others). Nearly all is of liquid drops, whose works were divided by 0.78, the median ratio of the liquids' measured tensions to the calculated surface energies. On 46 pairs, changes were 0.73 J/m² off, against 0.84 for predicting none, but changes of substrate alone were no better than predicting none, and Fe, Co and Ni on silica came out about 1 J/m² too low. So the least change is supported only for a change of metal. A single contact angle, fitted to all pairs, does better, at 0.60. Pairs that reacted in the laboratory were left out, though some are allowed here, such as Ti on MgO. The angle was not scored, and the height and the barrier are unchecked. Three pairs that were found later, on Y₂O₃ and BaTiO₃, were missed by 0.4 to 0.6 J/m², and leave those figures nearly as they are. Only 16 of the listed crystals were compared, so the rest are unchecked, as are films of Sb, Bi and compounds.", "properties": {"work of adhesion": {"bar": "missed, with an error in a change of 0.73 J/m² where at most 0.45 was allowed, and 73% of signs right where 80% were needed", "least_change_taken_as_resolved": "0.8 J/m²"}}, "failed": {"a work of adhesion's change between two substrates": "an error in a change of 0.68 J/m², against a bar of 0.45 and 0.60 for predicting no change"}}, "known_limit": "The work to part is the strained film's, while the metal's surface energy is the unstrained one. The contact angle, the cap on the work of adhesion and any interface energy therefore mix the two, and may be biased where the strain changes the film's area by over 5%, as it does in this cell. The size of that bias wasn't calculated.", "caution": "Some of these results are doubtful; see the notes after them.", "work_of_adhesion_J_per_m2": 0.92, "work_to_part_J_per_m2": 1.18, "work_to_part_before_sides_relax_J_per_m2": 2.49, "work_to_part_by_PET_MAD_J_per_m2": 0.81, "given_back_as_sides_relax_J_per_m2": {"film": 0.61, "ceramic": 0.7}, "contact_angle_degrees": 0, "metal_surface_energy_J_per_m2": 0.46, "ceramic_surface_energy_mean_of_both_faces_J_per_m2": 2.44, "first_layer_above_highest_ceramic_atom_angstrom": 2.07, "first_layer_to_nearest_ceramic_atom": {"Cd–Al": {"least_angstrom": 2.87, "mean_angstrom": 3.06, "film_atoms": 6, "film_atoms_near_the_least": 4, "near_means_within_angstrom": 0.35}, "Cd–O": {"least_angstrom": 2.27, "mean_angstrom": 2.99, "film_atoms": 6, "film_atoms_near_the_least": 2, "near_means_within_angstrom": 0.35}, "Cd–Be": {"least_angstrom": 2.93, "mean_angstrom": 3.65, "film_atoms": 6, "film_atoms_near_the_least": 2, "near_means_within_angstrom": 0.35}}, "in_the_top_angstrom_of_a_cell_of_the_bare_face": "4 O, 1 Al and 1 Be", "area_angstrom2": 48.3, "film_principal_strains": [0.0626, -0.0085], "angle_as_laid_between_film_shortest_in_plane_bond_and_face_shortest_repeat_degrees": 0.0, "k_mesh": [5, 3, 1], "electron_barrier_with_HSE06_edges_eV": 4.35, "ceramic_HSE06_gap_on_its_mesh_eV": 8.39, "barrier_range_over_the_middle_atoms_eV": 0.54, "barrier_definition": "The bulk's HSE06 conduction edge, lined up on the electrostatic potential at the slab's middle atoms, less the slab's r²SCAN+rVV10 Fermi level. The range is the span of those atoms' line-ups. That span is between single sites of a thin, relaxed slab, and isn't the mean's error. In 173 test designs the innermost atoms alone moved the mean by at most about 0.25 eV.", "bulk_HSE06_and_r2SCAN_edges_seconds_on_16_CPUs": 66, "crystals": ["BeAl₂O₄ is indexed in Pnma, with a = 9.386 Å, b = 5.464 Å, c = 4.415 Å, as DFT relaxed it. It started from the Crystallography Open Database's entry 9005861, which PET-MAD relaxed first."], "structure_relaxed_by_PET_MAD": {"cell_angstrom": [[-5.464, 0.0, 0.0], [0.0, -8.831, 0.0], [0.0, 0.0, 29.843]], "elements": ["Al", "Al", "O", "O", "O", "O", "Be", "Be", "O", "O", "O", "O", "Al", "Al", "Al", "Al", "O", "O", "O", "O", "Be", "Be", "O", "O", "O", "O", "Al", "Al", "Al", "Al", "O", "O", "O", "O", "Be", "Be", "O", "O", "O", "O", "Al", "Al", "Al", "Al", "O", "O", "O", "O", "Be", "Be", "O", "O", "O", "O", "Al", "Al", "Cd", "Cd", "Cd", "Cd", "Cd", "Cd", "Cd", "Cd", "Cd", "Cd", "Cd", "Cd", "Cd", "Cd", "Cd", "Cd", "Cd", "Cd", "Cd", "Cd", "Cd", "Cd", "Cd", "Cd"], "positions_angstrom": [[-4.1, -0.27, 5.519], [-4.1, -4.686, 5.519], [-0.084, -1.085, 5.5], [-0.084, -5.501, 5.5], [-2.651, -1.085, 5.5], [-2.651, -5.5, 5.5], [-1.367, -0.331, 6.069], [-1.367, -4.747, 6.069], [-1.367, -3.246, 6.333], [-1.367, -7.661, 6.333], [-4.099, -3.266, 6.449], [-4.099, -7.681, 6.449], [-0.07, -2.237, 7.04], [-0.07, -6.652, 7.04], [-2.664, -2.237, 7.04], [-2.664, -6.652, 7.04], [-1.367, -1.093, 7.7], [-1.367, -5.509, 7.7], [-4.099, -1.238, 7.851], [-4.099, -5.653, 7.851], [-4.099, -4.114, 8.078], [-4.099, -8.529, 8.078], [-5.369, -3.327, 8.639], [-5.369, -7.742, 8.639], [-2.829, -3.327, 8.64], [-2.829, -7.742, 8.64], [-1.366, -4.392, 9.202], [-1.366, -8.807, 9.202], [-4.097, -2.175, 9.63], [-4.095, -6.59, 9.63], [-0.08, -1.122, 10.236], [-0.085, -5.54, 10.237], [-2.642, -1.126, 10.231], [-2.646, -5.538, 10.24], [-1.36, -1.908, 10.861], [-1.366, -6.323, 10.86], [-1.363, -3.464, 10.941], [-1.362, -7.879, 10.938], [-4.1, -3.264, 11.158], [-4.087, -7.679, 11.154], [-5.44, -4.41, 11.774], [-5.433, 0.007, 11.782], [-2.753, -4.407, 11.788], [-2.749, 0.002, 11.768], [-1.36, -1.088, 12.412], [-1.365, -5.503, 12.425], [-4.085, -0.956, 12.589], [-4.101, -5.37, 12.597], [-4.09, -2.493, 12.651], [-4.097, -6.912, 12.652], [-5.416, -3.222, 13.312], [-5.401, -7.642, 13.286], [-2.779, -3.223, 13.294], [-2.774, -7.646, 13.307], [-1.373, -2.28, 13.73], [-1.349, -6.716, 13.724], [-2.598, -6.102, 16.364], [-4.221, -4.457, 14.799], [-3.947, -8.891, 14.816], [-5.384, -6.767, 16.391], [-3.123, -11.198, 16.443], [-6.032, -9.985, 16.284], [-3.904, -7.018, 18.942], [-6.622, -5.488, 18.939], [-4.049, -9.919, 18.974], [-6.765, -8.452, 18.719], [-3.962, -4.07, 18.765], [-6.698, -11.434, 18.856], [-3.106, -5.52, 21.558], [-5.838, -4.048, 21.558], [-3.106, -8.464, 21.558], [-5.838, -6.992, 21.558], [-3.106, -11.407, 21.558], [-5.838, -9.936, 21.558], [-4.016, -6.992, 24.343], [-6.748, -5.52, 24.343], [-4.016, -9.936, 24.343], [-6.748, -8.464, 24.343], [-4.016, -4.048, 24.343], [-6.748, -11.407, 24.343]]}, "structure_relaxed_by_DFT": {"cell_angstrom": [[-5.464, 0.0, 0.0], [0.0, -8.831, 0.0], [0.0, 0.0, 29.843]], "elements": ["Al", "Al", "O", "O", "O", "O", "Be", "Be", "O", "O", "O", "O", "Al", "Al", "Al", "Al", "O", "O", "O", "O", "Be", "Be", "O", "O", "O", "O", "Al", "Al", "Al", "Al", "O", "O", "O", "O", "Be", "Be", "O", "O", "O", "O", "Al", "Al", "Al", "Al", "O", "O", "O", "O", "Be", "Be", "O", "O", "O", "O", "Al", "Al", "Cd", "Cd", "Cd", "Cd", "Cd", "Cd", "Cd", "Cd", "Cd", "Cd", "Cd", "Cd", "Cd", "Cd", "Cd", "Cd", "Cd", "Cd", "Cd", "Cd", "Cd", "Cd", "Cd", "Cd"], "positions_angstrom": [[-4.1, -0.27, 5.519], [-4.1, -4.686, 5.519], [-0.084, -1.085, 5.5], [-0.084, -5.501, 5.5], [-2.651, -1.085, 5.5], [-2.651, -5.5, 5.5], [-1.367, -0.331, 6.069], [-1.367, -4.747, 6.069], [-1.367, -3.246, 6.333], [-1.367, -7.661, 6.333], [-4.099, -3.266, 6.449], [-4.099, -7.681, 6.449], [-0.07, -2.237, 7.04], [-0.07, -6.652, 7.04], [-2.664, -2.237, 7.04], [-2.664, -6.652, 7.04], [-1.367, -1.093, 7.7], [-1.367, -5.509, 7.7], [-4.099, -1.238, 7.851], [-4.099, -5.653, 7.851], [-4.099, -4.114, 8.078], [-4.099, -8.529, 8.078], [-5.369, -3.327, 8.639], [-5.369, -7.742, 8.639], [-2.829, -3.327, 8.64], [-2.829, -7.742, 8.64], [-1.366, -4.392, 9.202], [-1.366, -8.807, 9.202], [-4.101, -2.177, 9.638], [-4.098, -6.591, 9.638], [-0.088, -1.124, 10.229], [-0.092, -5.543, 10.228], [-2.645, -1.128, 10.225], [-2.65, -5.538, 10.232], [-1.365, -1.911, 10.86], [-1.373, -6.326, 10.86], [-1.369, -3.468, 10.924], [-1.369, -7.882, 10.921], [-4.111, -3.27, 11.149], [-4.092, -7.684, 11.145], [-5.45, -4.413, 11.772], [-5.443, 0.009, 11.784], [-2.76, -4.405, 11.79], [-2.754, 0.001, 11.766], [-1.366, -1.089, 12.413], [-1.374, -5.504, 12.419], [-4.094, -0.962, 12.564], [-4.109, -5.376, 12.573], [-4.099, -2.498, 12.653], [-4.106, -6.914, 12.648], [-5.434, -3.231, 13.298], [-5.418, -7.639, 13.26], [-2.786, -3.219, 13.27], [-2.775, -7.652, 13.292], [-1.385, -2.282, 13.75], [-1.357, -6.709, 13.745], [-2.608, -6.002, 16.329], [-4.283, -4.447, 14.828], [-3.933, -8.876, 14.816], [-5.414, -6.865, 16.318], [-3.011, -11.215, 16.35], [-5.884, -10.127, 16.272], [-3.868, -7.012, 18.836], [-6.603, -5.461, 18.821], [-3.957, -9.921, 18.851], [-6.683, -8.407, 18.599], [-3.961, -4.085, 18.588], [-6.672, -11.41, 18.804], [-3.126, -5.502, 21.418], [-5.858, -4.03, 21.418], [-3.126, -8.446, 21.418], [-5.858, -6.974, 21.418], [-3.126, -11.389, 21.418], [-5.858, -9.917, 21.418], [-4.036, -6.974, 24.204], [-6.768, -5.502, 24.204], [-4.036, -9.917, 24.204], [-6.768, -8.446, 24.204], [-4.036, -4.03, 24.204], [-6.768, -11.389, 24.204]]}, "work_of_adhesion_is_capped": "The calculated work to part is larger than the metal's own work of cohesion, so the work of adhesion is the latter. The work to part is the interface's, and a margin of under about 0.1 J/m² doesn't settle which would break first.", "notes_on_the_results": {"warnings": ["The first layer's atoms have moved sideways against one another by 0.8 Å in rms, so that layer has turned or rearranged under the rest of the film, and the results are for that structure. In PET-MAD this placing takes 0.81 J/m² to part, against a median of 0.81 for all 16.", "The ceramic's top, from which the height is taken, is at its highest Al, and 0.41 Å above the bare face's. Of the atoms in its outer 1 Å, 2 of 2 Al have risen by 0.43 Å and 2 of 2 Be have sunk by 0.12 to 0.13 Å. The rest have kept their heights within 0.1 Å."]}, "run_times": ["search of a film's placings with PET-MAD (80 atoms): 61 s on 16 vCPUs (AMD EPYC).", "r²SCAN+rVV10 relaxation of a slab, 5 runs (24 to 80 atoms): 70 to 441 s each on 16 vCPUs (AMD EPYC, Intel Xeon).", "r²SCAN+rVV10 levels of a slab (80 atoms): 41 s on 16 vCPUs (AMD EPYC)."]}